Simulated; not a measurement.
{"formula": "TaOBr3", "space_group": "C2/m", "property": "lattice thermal conductivity", "of": {"temperature_K": 300}, "method": {"name": "the phonons' Boltzmann equation with three-phonon, four-phonon and isotope scattering, and wave-like tunnelling between branches, on forces from r²SCAN+rVV10", "program": "The DFT code, phono3py 4.13 and FourPhonon 1.3, with our own scripts for the force constants", "known_error": "In our test of r²SCAN+rVV10 near 300 K on 14 crystals of layers or chains, and none of molecules, it was typically a factor of 1.4 from the measured value, and mostly too high."}, "notes": ["The crystal is taken as perfectly ordered, and any mixing of its elements on one kind of site, as in a solid solution, would usually lower the conductivity, and greatly if their masses differ widely.", "The conductivity is a mean over directions, for the perfect lattice as it is at 0 K, whether or not that survives to this temperature.", "The force constants were fitted to the forces in 142 randomly displaced supercells, with Born charges found by perturbation theory with r²SCAN.", "Across weak bonds the value is the least sure: in three layered crystals, other random supercells moved it by 11 to 24%, and the ratio of the best direction to the worst by up to 37%.", "The strongest bonds set the cubic forces' share, which says little of a loosely held atom.", "The carriers' medians are weighted by the heat that each mode carries, and that of the free path needn't be the product of the other two. These medians follow whichever modes still carry the heat, so more scattering can raise them.", "The carriers' speed along a direction is only its part that way, and the figures that name no direction are of the mean.", "Branches are counted from the lowest at each wavevector.", "The phonons' mesh has 950 wavevectors, and a listed mode's share of the heat is that of all its equivalent wavevectors together. The modes nearest Γ also stand for the longer waves that the mesh misses, so their shares, and those of the lowest frequencies, depend on the mesh.", "Tunnelling between branches is in the conductivity, and is left out of the shares of the heat and of the medians.", "An element's sites are numbered in the order in which the structure lists them.", "Wavevectors q are in the reciprocal axes of the conventional cell.", "The values leave out spin–orbit coupling.", "The remaining notes are on the crystal's structure and ground state.", "The gap of a halide in r²SCAN+rVV10 is typically 25 to 35% too narrow, by our tests."], "structure": {"cell": {"a": 13.383, "b": 3.809, "c": 11.617, "beta": 119.37}, "sites": [["Ta", "4i", 0.1233, 0, 0.1949], ["O", "4i", 0.3892, 0, 0.8243], ["Br", "4i", 0.1074, 0, 0.9539], ["Br", "4i", 0.1062, 0, 0.3937], ["Br", "4i", 0.3308, 0, 0.2929]], "relaxed_in": "r²SCAN+rVV10", "starting_structure": "a calculated one from the Open Quantum Materials Database"}, "values": {"conductivity_W_per_m_K": 3.1, "conductivity_by_axis_W_per_m_K": {"a": 0.59, "b": 8.1, "c": 0.49}, "principal_conductivities_W_per_m_K": [0.49, 0.63, 8.1], "isotopically_pure_conductivity_W_per_m_K": 3.1, "conductivity_in_100_nm_grains_W_per_m_K": 2.6, "conductivity_by_axis_within_one_100_nm_grain_W_per_m_K": {"a": 0.44, "b": 7.0, "c": 0.39}, "frequency_below_which_heat_is_carried_in_100_nm_grains_cm-1": {"50%": 113, "90%": 625}, "percent_of_heat_by_the_lowest_three_branches_in_100_nm_grains": 21, "lattice_thermal_diffusivity_mm2_per_s": 2.1, "isochoric_heat_capacity_MJ_per_m3_K": 1.46, "heat_carriers": {"median_free_path_nm": 11, "median_speed_km_per_s": 4.8, "median_lifetime_ps": 2.6, "percent_of_heat_capacity_that_carries_half_the_heat": 3.5}, "heat_carriers_along_the_best_direction": {"median_speed_km_per_s": 5.0, "median_lifetime_ps": 2.3, "percent_of_heat_capacity_that_carries_half_the_heat": 2.4}, "heat_carriers_along_the_worst_direction": {"median_speed_km_per_s": 1.1, "median_lifetime_ps": 9.1, "percent_of_heat_capacity_that_carries_half_the_heat": 0.24}, "frequency_below_which_heat_is_carried_cm-1": {"50%": 104, "90%": 608}, "percent_of_heat_by_frequency_cm-1": {"0 to 100": 49, "100 to 200": 25, "200 to 300": 9, "300 to 400": 1, "400 to 500": 1, "500 to 600": 4, "600 to 700": 5, "700 to 800": 5, "over 800": 1}, "percent_of_heat_by_branch": {"1": 8, "2": 7, "3": 12, "4": 7, "5": 5, "6": 0, "7 to 30": 61}, "modes_that_carry_the_most_heat": [{"branch": 3, "at": "q = (1/5, 1/19, 0)", "equivalent_wavevectors": 4, "frequency_cm-1": 30, "speed_km_per_s": 5.5, "lifetime_ps": 14, "percent_of_heat": 1.8}, {"branch": 3, "at": "q = (1/5, 1/19, −1/5)", "equivalent_wavevectors": 4, "frequency_cm-1": 30, "speed_km_per_s": 5.5, "lifetime_ps": 12, "percent_of_heat": 1.6}, {"branch": 3, "at": "q = (0, 1/19, 1/5)", "equivalent_wavevectors": 4, "frequency_cm-1": 31, "speed_km_per_s": 5.3, "lifetime_ps": 11, "percent_of_heat": 1.4}, {"branch": 3, "at": "q = (0, 1/19, 0)", "equivalent_wavevectors": 2, "frequency_cm-1": 29, "speed_km_per_s": 5.7, "lifetime_ps": 17, "percent_of_heat": 1.1}, {"branch": 2, "at": "q = (0, 1/19, 0)", "equivalent_wavevectors": 2, "frequency_cm-1": 9, "speed_km_per_s": 1.9, "lifetime_ps": 140, "percent_of_heat": 1.0}, {"branch": 3, "at": "q = (2/5, 1/19, −1/5)", "equivalent_wavevectors": 4, "frequency_cm-1": 32, "speed_km_per_s": 5.3, "lifetime_ps": 9.0, "percent_of_heat": 0.9}, {"branch": 3, "at": "q = (1/5, 0, 0)", "equivalent_wavevectors": 2, "frequency_cm-1": 12, "speed_km_per_s": 2.1, "lifetime_ps": 62, "percent_of_heat": 0.7}, {"branch": 3, "at": "q = (2/5, 1/19, 0)", "equivalent_wavevectors": 4, "frequency_cm-1": 33, "speed_km_per_s": 4.8, "lifetime_ps": 9.0, "percent_of_heat": 0.7}], "heat_capacity_weighted_anharmonic_linewidth_percent_of_frequency": 2.4, "cubic_forces_at_classical_thermal_displacements_percent_of_harmonic": 17, "four_phonon_percent_of_heat_carrying_phonons_scattering": 13, "tunnelling_percent_of_conductivity": 3}, "ground_state": {"method": "r²SCAN+rVV10", "program": "dft", "energy_above_hull_meV_per_atom": 0, "magnetic_order": "none"}, "notes_on_the_results": {"notes": ["The direction of the lowest principal value lies 2° from c.", "The conductivity would be 21% higher without four-phonon scattering, and 15% lower in the relaxation-time approximation.", "Our own correction for the longest sound waves, which phono3py's mesh samples poorly, gives 5% of the conductivity.", "The grains' walls are taken to scatter every phonon. The conductivity in grains includes 0.11 W/(m K) of tunnelling, which was calculated again with the walls' scattering added to the modes' widths. The values by axis within one grain include tunnelling.", "Tunnelling isn't calculated again for the mean values without four-phonon scattering and with one isotope of each element, but is held at 0.11 W/(m K).", "By the fitted force constants, the lowest optical mode at Γ is 34 cm⁻¹, moving the atoms mostly along a, with 49% of its kinetic energy on Ta and 48% on Br (23% on Br2 and 19% on Br3); and the lowest mode of the waves that double the cell, at q = (0, 0, 1/2), is 10 cm⁻¹, moving the atoms mostly along a, with 50% of its kinetic energy on Br (20% on Br1 and 18% on Br3) and 45% on Ta. Under 40 cm⁻¹ the fit can be off by tens of cm⁻¹, and can hide a weak instability. A mode can be low because its atoms are heavy, so these shares needn't show which atom is held most loosely.", "A separate calculation of its harmonic spectrum, by frozen waves, found no imaginary mode at its own wavevectors."]}, "run_times": {"this_property": ["Drawing of randomly displaced supercells: 1 s on 4 vCPUs (Intel Xeon).", "r²SCAN+rVV10 single point, 100 runs: from 3 s (30 atoms, 2×2×2 k-mesh) to 19 s (50 atoms, 8 k-points) on 16 vCPUs, summing to 13 min.", "r²SCAN+rVV10 single point, 46 runs: from 8 s (30 atoms, 4 k-points) to 48 s (40 atoms, 4 k-points) on 4 vCPUs, summing to 17 min.", "r²SCAN DFPT permittivity and Born charges with their ground state (10 atoms, 81 k-points, further k-points of its own for the field's response): 15 s on 16 vCPUs (AMD EPYC).", "phono3py and FourPhonon, phonon Boltzmann transport with three-phonon scattering and randomly sampled four-phonon processes, after a fit of force constants to given forces (10 atoms, 950 three-phonon q-points): 6.1 min on 16 vCPUs (AMD EPYC).", "Together these used 6.3 vCPU-hours."]}}